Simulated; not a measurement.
{"material": "amorphous Nb₅₁Ti₂₇La₂₂ oxide", "nominal_atomic_percent": {"La": 7.0, "Nb": 16.22, "O": 68.2, "Ti": 8.59}, "how_its_cells_were_made": "The learned potential PET-MAD-S 1.6 cooled 6 melts of about 101 atoms (starting temperature 3400 to 4400 K) at 75 to 97 K/ps, with its pressure corrected to DFT's, to 45% of their starting temperature, and then to 300 K in a few ps. VASP, in r²SCAN+rVV10 without spin, then relaxed each glass's atoms and volume at 0 K. Springs kept the hot anions from pairing. So fast a quench leaves more disorder than a real glass has, and the composition may really crystallise or unmix.", "cells": 6, "density": {"method": "The volume that VASP's r²SCAN+rVV10 gave after the learned potential's quench.", "known_error": "It was 4% from the measured density (root mean square) in 45 oxide glasses and dense films.", "g_per_cm3": 4.84}, "thermal_conductivity": {"method": "Calculated by the harmonic theory of Allen and Feldman, in r²SCAN+rVV10 without spin, by our plane-wave PAW DFT code. That relaxed each cell's atoms again at its volume, to 0.003 eV/Å, and found its force constants by perturbation theory, at 500 eV and Γ. They were interpolated to 4×4×4 wavevectors, with the long-ranged forces of the Born charges. A mode's diffusivity sums its couplings to the others by the heat flux, and we gave that sum's delta function a Gaussian's standard deviation of 1 to 1.1 meV, which is four spacings of the lower half of the modes. The modes have Bose–Einstein statistics, and the structure is frozen at every temperature. Anharmonicity, the long free paths of sound waves, any electrons' heat and a film's interfaces are left out.", "known_error": "It usually reads low, and it failed its check on films. For about 55 bulk oxide glasses at room temperature, it gave a median 0.8 of the measured value, and 0.65 to 1.1 for eight in ten. About a quarter of those were measured as diffusivities, which we multiplied by our own heat capacities. For 19 oxide and nitride films the median was 0.8 too, but that range was 0.5 to 1.6, and it predicted the changes between one laboratory's films no better than assuming none. In–Zn and In–Ga–Zn oxides read 0.45 to 0.75, and no oxide of Hf or Zr could be checked. Other temperatures are nearly unchecked, and the cold values can be much lower still, as Si₃N₄'s was at 100 K.", "numerical_tests": "In tests on three to fourteen oxide cells each, other k-points, a higher cutoff or HSE06 moved the value at 300 K by under 2%. Twice the atoms moved Al₂O₃'s by 2%, and SiO₂'s by −1 ± 8%. VASP's force constants, with our own sum, agreed within 3% in two cells.", "cautions": ["Some of these results are doubtful; see the notes after them."], "at_300_k_w_per_m_k": 0.807, "its_standard_error_over_the_cells": 0.02, "by_cell_at_300_k_w_per_m_k": {"1": 0.823, "2": 0.804, "3": 0.737, "4": 0.782, "5": 0.84, "6": 0.858}, "thermal_diffusivity_at_300_k_mm2_per_s": 0.354, "by_temperature_w_per_m_k": {"100 K": 0.407, "150 K": 0.56, "200 K": 0.67, "250 K": 0.749, "300 K": 0.807, "400 K": 0.882, "500 K": 0.925, "600 K": 0.951}, "notes_on_the_results": {"cautions": ["In cells 2, 4 and 5, some interpolated modes away from Γ are imaginary, and are left out."]}}, "minimum_thermal_conductivity": {"method": "Cahill and Pohl's formula, for comparison, with the speeds of sound from Voigt's averages of VASP's r²SCAN+rVV10 elastic constants. For those a learned potential proposed how the ions follow a strain.", "known_error": "For about 75 oxides and nitrides, the value at 300 K was a median 1.0 times the measured one, and 0.7 to 1.6 for eight in ten. Such cells' Young's moduli average about a fifth under the measured ones, so the speeds are probably a tenth low.", "longitudinal_and_transverse_speeds_km_per_s": [5.02, 2.61], "at_300_k_w_per_m_k": 0.9, "at_high_temperature_w_per_m_k": 1.0}, "thermodynamics": {"method": "Our harmonic sums over the same r²SCAN+rVV10 modes of our DFT code, at constant volume.", "known_error": "They weren't checked against measurements. They leave out anharmonicity, expansion, the glass transition and the configurational entropy.", "heat_capacity_j_per_g_k": {"100 K": 0.199, "150 K": 0.298, "200 K": 0.374, "250 K": 0.43, "300 K": 0.472, "400 K": 0.526, "500 K": 0.557, "600 K": 0.576}, "vibrational_entropy_at_300_k_j_per_k_and_mole_of_atoms": 20.1, "zero_point_energy_mev_per_atom": 69.0}, "vibrations": {"method": "Our sums over the same harmonic r²SCAN+rVV10 modes and Allen–Feldman diffusivities of our DFT code, with the cells pooled. A participation ratio is 1 where all atoms share a mode's energy equally.", "known_error": "They weren't checked against measurements. In four cells of various glasses, VASP's wavenumbers agreed within about 5 cm⁻¹ (root mean square). So small a cell describes the lowest band poorly, and overstates a localised mode's participation ratio.", "columns": ["per cent of the modes", "their mean diffusivity in mm²/s", "per cent of the conductivity at 300 K", "their mean participation ratio at Γ", "per cent of the infrared intensity at Γ, by the Born charges of every cell"], "by_wavenumber_per_cm": {"0 to 50": [2.1, 0.842, 6.6, 0.17, 0.1], "50 to 100": [7.4, 0.506, 13.9, 0.24, 1.3], "100 to 150": [9.1, 0.414, 13.7, 0.34, 2.9], "150 to 200": [9.1, 0.362, 11.7, 0.44, 4.9], "200 to 250": [9.2, 0.342, 10.8, 0.44, 7.3], "250 to 300": [8.5, 0.34, 9.5, 0.45, 7.9], "300 to 350": [8.2, 0.31, 7.8, 0.42, 8.1], "350 to 400": [7.0, 0.277, 5.6, 0.38, 7.1], "400 to 450": [6.5, 0.262, 4.6, 0.34, 7.2], "450 to 500": [5.4, 0.235, 3.2, 0.28, 7.2], "500 to 550": [4.7, 0.228, 2.4, 0.25, 9.2], "550 to 600": [4.4, 0.258, 2.4, 0.23, 9.9], "600 to 650": [4.0, 0.309, 2.3, 0.26, 9.9], "650 to 700": [3.3, 0.299, 1.6, 0.27, 6.8], "700 to 750": [2.2, 0.328, 1.1, 0.26, 2.9], "750 to 800": [2.3, 0.364, 1.1, 0.25, 2.7], "800 to 850": [2.8, 0.292, 1.0, 0.22, 2.2], "850 to 900": [2.4, 0.232, 0.6, 0.14, 1.5], "900 to 950": [1.1, 0.126, 0.1, 0.07, 0.8], "950 to 1000": [0.2, 0.027, 0.0, 0.03, 0.1]}}, "dielectric_response": {"method": "Perturbation theory in r²SCAN+rVV10 by our DFT code, on a shifted 2×2×2 mesh, with the ions' part from the harmonic modes at Γ. One soft mode can dominate that part in a cell, so these are medians over every cell.", "known_error": "These weren't themselves checked against measurements. In 356 oxide cells both constants were a median 2% above those of a method in VASP, whose static constant erred by about 25% against measured oxides. That one was 1.6 to 1.8 times too high for five of nine films with much La or Zr, and only 0.4 to 0.6 of the four highest measured constants, those of Nb₂O₅, SrTa₂O₆, LaLuO₃ and a bismuth borate.", "electronic_dielectric_constant": 4.7, "static_dielectric_constant": 26.6, "mean_born_charges_e": {"La": 4.61, "Nb": 6.01, "O": -2.54, "Ti": 4.99}}, "run_times": ["r²SCAN+rVV10 relaxation, perturbation theory with a field and Allen–Feldman sums in our DFT code, 6 runs (98 to 104 atoms): 534 to 729 s each on 16 vCPUs (AMD EPYC)."]}